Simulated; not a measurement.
{"formula": "EuF2", "space_group": "Fm-3m", "property": "refractive index and optical absorption", "method": {"name": "r²SCAN by independent particles, moved to HSE06's gap, without excitons, local fields, phonons or spin–orbit coupling", "program": "dft"}, "notes": ["The remaining notes are on the crystal's structure and ground state.", "r²SCAN can make the volume of a compound of divalent Eu 5% too small.", "Going by its formulas, the lowest mixture of competing phases holds more trivalent Eu than the crystal does. r²SCAN binds that ion too weakly, and so puts the crystal too low against that mixture, by up to about 60 meV per atom.", "r²SCAN puts europium's filled 4f states too high, so the real gap may be much wider than r²SCAN's.", "r²SCAN can choose the wrong magnetic order, or give one to a crystal that really has none."], "caution": "Some of these results are doubtful; see the notes after them.", "structure": {"cell": {"a": 5.807}, "sites": [["Eu", "4a", 0, 0, 0], ["F", "8c", 0.25, 0.25, 0.25]], "relaxed_in": "r²SCAN", "starting_structure": "a measured one from the Crystallography Open Database"}, "values": {"refractive_index_at_589_nm": null, "onset_of_direct_absorption_at_1_per_μm_eV": null}, "ground_state": {"method": "r²SCAN", "program": "dft", "energy_above_hull_meV_per_atom": 0, "magnetic_order": "ferromagnetic", "kind_of_order_is_decided_in_this_method": false}, "notes_on_the_results": {"notes": ["The unshifted direct gap is under 0.15 eV. The dipoles grow as one over that gap, and a shift doesn't shrink them, so the absorption near the edge can be far too high. So none of the figures in these notes is given as a value.", "Optical spectrum by independent particles, in the DFT code with r²SCAN, without excitons, local fields, phonons or spin–orbit coupling. Every transition is moved up by 2.36 eV, which makes the least direct gap 2.50 eV, as in HSE06. The band gap in HSE06 is 2.45 eV, and without phonons nothing is absorbed between the two.", "The transition across r²SCAN's least direct gap, at Γ, is forbidden or nearly so: its Kane energy 2|p|²/m is under 0.01 eV. No transition at that point up to 3.0 eV higher has a mean Kane energy of 1 eV.", "Averaged over polarisations, absorption reaches 1 per μm (10⁴ cm⁻¹) at 3.47 eV, which is 1.02 eV above the band gap of 2.45 eV, and 10 per μm at 3.61 eV. At 589 nm (2.10 eV) there is none. Direct absorption that is under 1 per μm, but can still matter in a thick piece, begins at the least direct gap of 2.50 eV.", "Up to 10 eV, the mean ε₂ has peaks of 2.5 at 4.0 eV, 1.0 at 6.0 eV, 0.73 at 6.8 eV and 1.9 at 8.1 eV.", "With the ions held, the mean permittivity is 2.71 in the static limit, for a long-wave index of 1.65. At 589 nm the refractive index is 1.69. The index rises by 0.0482 from 656 to 486 nm, for an Abbe number of 14.4, which doesn't count, since the crystal absorbs at or near those wavelengths.", "Sunlight (AM1.5G) offers 6.9 mA/cm² above the band gap of 2.45 eV, of which a film 500 nm thick on a mirror, with no reflection at its front, absorbs 0.9 by direct transitions. With only the radiative loss of a perfect absorber with that gap, the film's efficiency would be 1.7%.", "The shift exceeds the gap that it corrects, so the strength of the absorption near the edge is uncertain. In a magnet one shift for all transitions is crude, and those within an ion's own shell, which colour many such crystals, are missing. r²SCAN misplaces the f levels of Eu, so the transitions from or to them are unreliable.", "The remaining notes are on the crystal's structure and ground state.", "The magnetic order is undecided, since the lowest states are too close to rank with confidence.", "The gap depends on the order: in r²SCAN and on the same k-points, another state, with opposed spins and no net moment, has a gap of 0.30 eV."], "on_the_method": {"known_error": "Our tests don't cover a spectrum that fails its checks."}}, "run_times": {"this_property": ["HSE06 single point with band energies (3 atoms, 5×5×5 k-mesh, bands at 3 k-points, spin-polarised): 9 s on 16 vCPUs (AMD EPYC).", "r²SCAN single point with independent-particle optics, 2 runs (3 atoms, 16×16×16 k-mesh, spin-polarised): 25 s (1 k-point for the optics, 17 empty bands) and 62 s (23 empty bands) on 4 vCPUs (AMD EPYC).", "Together these used 8.2 vCPU-minutes."]}}